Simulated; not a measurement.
{"formula": "Al4SnO7", "space_group": "Pmn2_1", "property": "point defect", "of": {"defect": "Al on Sn's site"}, "method": {"name": "HSE06 supercell at one k-point, with the atoms held where r²SCAN left them after a search in PBEsol, and corrected for its size", "program": "VASP 6.6.1, with our DFT code for the band gap and the permittivities, and pydefect 0.10.1 for the correction"}, "notes": ["Charges from +1 to −1 were calculated, in a supercell of 96 atoms whose images lie 10.4 Å apart. There, at one mean-value k-point, away from Γ, VASP relaxed nine defect structures with PBEsol, and then, with r²SCAN, the best at each charge that the defect held. A relaxation stops, often at its first step in the second functional, once it is predicted to gain under 4 meV more in the first or 8 meV in the second, and that gain is counted. One that runs out of steps may have up to 50 meV left. The size correction (after Kumagai and Oba) uses a static permittivity of 5.7 to 8.5 by axis.", "The remaining notes are on the crystal's structure and ground state.", "The gap in r²SCAN is typically 20 to 30% too narrow, by our tests."], "caution": "Some of these results are doubtful; see the notes after them.", "structure": {"cell": {"a": 12.64, "b": 5.177, "c": 4.966}, "sites": [["Al", "4b", 0.1207, 0.1699, 0], ["Al", "4b", 0.2443, 0.6732, 0.0139], ["Sn", "2a", 0, 0.6663, 0.3401], ["O", "2a", 0, 0.3104, 0.1005], ["O", "4b", 0.1237, 0.8375, 0.0835], ["O", "4b", 0.1479, 0.1957, 0.6646], ["O", "4b", 0.2199, 0.3643, 0.1676]], "relaxed_in": "r²SCAN", "starting_structure": "a calculated one from the Alexandria database"}, "values": {"host_band_gap_eV": 4.67, "stable_charges": [1, 0, -1], "transition_levels": [{"charges": "+1/0", "above_valence_band_eV": 3.07, "below_conduction_band_eV": 1.6}, {"charges": "0/-1", "above_valence_band_eV": 4.32, "below_conduction_band_eV": 0.35}]}, "ground_state": {"method": "r²SCAN", "program": "our DFT code", "energy_above_hull_meV_per_atom": 110, "magnetic_order": "none"}, "notes_on_the_results": {"notes": ["VASP then ran HSE06 on three of the defect's structures and on the perfect cell, with the atoms held. Those are the states that were stable in r²SCAN or might become so, and the hybrid hasn't tested any other charge. The valence-band top is the perfect cell's highest level, moved by r²SCAN's step from its k-point to the true top, and the gap of 4.7 eV is HSE06's by our DFT code. These values leave out spin–orbit coupling, which narrows the ground state's gap by 0.02 eV.", "As the Fermi level rises through the gap, the defect's charge goes from +1 to 0, then −1. (+1/0) lies 3.07 eV above the valence-band top and 1.60 eV below the conduction-band bottom. (0/−1) lies 4.32 eV above the valence-band top and 0.35 eV below the conduction-band bottom.", "Counting from the valence-band top, the study from r²SCAN's energies, in the same gap, has (+1/0) at 2.95 eV; (0/−1) at 4.39 eV.", "At a charge of −1, it has 3 O at 2.01 Å, where Sn had 3 O at 2.20 Å, and lies 0.3 Å off the site. At a charge of 0, with one unpaired electron and 60% of the atoms' spin on one Al, it has 3 O at 1.85 Å, where Sn had 3 O at 2.20 Å, and lies 0.6 Å off the site. At a charge of +1, it has 3 O at 1.76 Å, where Sn had 3 O at 2.20 Å, and lies 2.0 Å off the site.", "At a charge of −1 at least one starting structure didn't settle, or rearranged the whole cell, and is left out.", "At a charge of +1 it has moved so far that it is really an interstitial beside a vacancy. Only the nearest neighbours are listed, so longer bonds may be left out.", "In the study in r²SCAN, the last electron at a charge of −1 is bound hardly more deeply, if at all, than one that traps itself in the perfect crystal, which gains 0.46 eV with its self-interaction avoided. So it may belong or pass to the host, and that charge may not be stable. HSE06 often makes so wide a gap too narrow, by a few tenths of an eV or, in the widest, by over 2 eV, so levels may lie further from one edge or both than is given, and one just inside the true gap may be missed."], "on_the_method": {"known_error": "This sort of defect wasn't checked systematically, but donors' levels deeper than 0.1 eV were 0.3 eV from measured ones on average, and anion vacancies' 0.5 eV."}}, "run_times": {"this_property": ["Our DFT code, r²SCAN single point (24 atoms, 32 k-points): 14 s on 4 vCPUs (AMD EPYC).", "Our DFT code, HSE06 single point with band energies (24 atoms, 18 k-points, bands at 1 k-point): 74 s on 16 vCPUs (AMD EPYC).", "Our DFT code, r²SCAN single point with band energies (24 atoms, 64 k-points, bands at 4 k-points): 19 s on 4 vCPUs (AMD EPYC).", "Our DFT code, r²SCAN DFPT Γ-point phonons, permittivity and Born charges with their ground state (24 atoms, 32 k-points, further k-points of its own for the field's response): 62 s on 16 vCPUs (AMD EPYC).", "pydefect, finite-size charge corrections, 10 runs: 2 to 3 s each on 4 vCPUs (AMD EPYC), summing to 22 s.", "Its runs, timed or not, include those on the perfect crystal, and the semilocal search for the defect's structures."]}}